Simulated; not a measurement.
{"step": "RuF* → Ru* + F*", "covered_by": "C*, 4 in the cell, or 3.9 a nm²", "face": "Ru(0001)", "about": "Part of a network of reactions for the thermal atomic layer deposition of Ru on itself. The slab was cut from the crystal at rev-vdW-DF2's lattice (a = 2.711, c = 4.276 Å), and is 6.4 Å thick, with its lowest 50% of atoms held. In rev-vdW-DF2's tests of this slab with Cl, CO and an adatom, a finer k-mesh than the energies' moved an energy of adsorption by up to 0.01 eV (0.5%), a wider cell (where the site was the same) by 0.01 eV (0.6%), and more held layers by 0.07 eV (3.3%), where the percentages are of those energies' mean size.", "method": "Plane-wave PAW DFT in our DFT code. rev-vdW-DF2 made the structures and vibrations, from starts that learned potentials proposed, and r²SCAN+rVV10, optB88-vdW and RPBE are single points on those structures. optB88-vdW is close kin to rev-vdW-DF2, so their agreement shows little. RPBE has no dispersion, so it binds large fragments too weakly, to the slab and to each other. A star marks what is adsorbed. Energies are electronic, with no zero-point energy unless they say so. PET-MAD ran with D3 dispersion. The slab is Ru64, with its lowest 32 atoms held, in a cell of 1.02 nm² by 22.5 Å, with a dipole correction. Its k-mesh is 2×2 shifted for structures and 3×3 shifted for energies, which are extrapolated from a Gaussian smearing of 0.2 eV. Each energy had a search for lower electronic states. rev-vdW-DF2's also tested for a magnet, and the other methods have spin only where it found one. In a bond or a structure the slab's atoms are marked (s) and the layer's (l), and z is from the slab's highest atom under the layer alone. Atoms count as bonded within 1.22 times the sum of their covalent radii plus 0.1 Å, and hollows of different stacking aren't told apart. Wavenumbers are with the slab held still, so by the reduced mass the stretch of a bond to one of its atoms is too low, by up to about half where that atom is much the lighter. The layer is held still too, so the stretch of a heavy atom's bond to one of its light atoms can be several times too low. The layer's copies are spectators, and whatever the equation names is added to them. Every structure has that same count, which stay whole on the slab but are arranged anew, and its energy is taken against the layer alone, as its own search arranged it, which needn't be the lowest way. What is added can squeeze the spectators into the rest of a small cell, which can cost more than on a wide face at this coverage. Only a metal atom that is added, bare or in a complex, may bond to spectators, and not if one of its ligands is their like. Any other bond to one counts as another species, and so as another step. Whether such a layer would form, or last at a process's temperature, isn't tested here. Each reactant and product is at its lowest found, in a cell of its own with the whole layer.", "the_layer_alone_in_rev-vdW-DF2": {"copies_by_their_bonds": {"C to 3 Ru": 4}}, "search": "The learned potential PET-MAD began 18 scans and 40 guesses with the bonds half made, tried tops in 80 further arrangements of the spectators, and refined the lowest. DFT tried 3 of its lowest paths, and a lower one may exist. Moves between sites, of the spectators too, are taken to be faster than the step.", "known_errors": ["Against 15 barriers of small molecules on Ru, Rh, Ir and NiAl, derived from measurements (three are those of functionals that match molecular beams, one of them RPBE), the mean absolute error was 0.41 eV (46% of the mean size) in rev-vdW-DF2, 0.50 (55%) in r²SCAN+rVV10, 0.35 (39%) in optB88-vdW and 0.16 (18%) in RPBE. On average rev-vdW-DF2 put the 7 from the gas 0.56 eV (77%) too low, the 5 splittings on the surface 0.29 eV (31%) too low and the 3 recombinations 0.28 eV (22%) too high. In rev-vdW-DF2, 29 differences between them of over 0.2 eV (0.87 on average) were 58% off, and 86% had the right sign. So rev-vdW-DF2 missed our pass mark (0.2 eV and 25%, with differences under 50% off and 85% right in sign). RPBE met it. Trends between faces are barely tested. No measured case had a halogen, a precursor or a large ligand, or was on Mo or a silicide.", "In all 26 whole reactions that were checked against tabulated enthalpies (of metal halides, carbonyls and RuO₄), all four methods put the way from the gaseous precursor to the film too far uphill, by a mean 1.6 to 1.9 eV a molecule (47% to 57% of the mean size). Their spread doesn't show this error, and how it's shared among the steps is unknown.", "That check is of clean faces. Among spectators only two values were checked, water's binding among O on Ru and CO's barrier to burning among O on Rh (with 0.44 of a layer, against the measured 0.5), and the mean absolute error was 0.18 eV (20% of the mean size) in rev-vdW-DF2, 0.33 (37%) in r²SCAN+rVV10, 0.18 (21%) in optB88-vdW and 0.27 (30%) in RPBE. These are too few for a pass.", "A lower arrangement may exist. A fragment that is no step's reactant has seldom had such a start.", "Of 161 random states and tops on covered faces, a search twice as long from another seed found one lower by over 0.1 eV for 29 (18%), by 1.12 eV at most, and only a higher one for 25. It found one for 1 of the 2 that had none.", "In 14 random cases with no spin in the narrower cells, VASP's r²SCAN+rVV10 gave the saddles' heights over their two ends within 0.008 eV of this program's on average (1.0% of their mean size), and 0.04 eV at worst."], "outcome": "The top is a saddle that was converged on DFT's forces, with a negative curvature along its mode. DFT relaxations from its two sides gave the structures before and after it. Those could stop at 0.05 eV/Å, so either may be a shelf and no true minimum.", "top_above_the_reactants_eV": {"covered": {"rev-vdW-DF2": 1.13, "r²SCAN+rVV10": 1.09, "optB88-vdW": 1.09, "RPBE": 1.33, "range": "0.24 eV, 21% of their mean size (0.04 eV without RPBE)"}, "clean": {"r²SCAN+rVV10": 1.07, "optB88-vdW": 1.09, "RPBE": 1.28}}, "top_above_the_products_eV": {"covered": {"rev-vdW-DF2": 0.14, "r²SCAN+rVV10": 0.14, "optB88-vdW": 0.13, "RPBE": 0.15, "range": "0.02 eV, 14% of their mean size (0.01 eV without RPBE)"}, "clean": {"r²SCAN+rVV10": 0.42, "optB88-vdW": 0.4, "RPBE": 0.37}}, "reaction_energy_eV": {"covered": {"rev-vdW-DF2": 0.98, "r²SCAN+rVV10": 0.94, "optB88-vdW": 0.96, "RPBE": 1.18, "range": "0.24 eV, 24% of their mean size (0.04 eV without RPBE)", "signs": "agree"}, "clean": {"rev-vdW-DF2": 0.7, "r²SCAN+rVV10": 0.65, "optB88-vdW": 0.68, "RPBE": 0.92}}, "rise_of_the_top_from_the_clean_face_eV": {"r²SCAN+rVV10": 0.27, "optB88-vdW": 0.18, "RPBE": 0.15, "signs": "agree"}, "rates": {"about": "By transition-state theory, at kT/h over the highest in free energy of the top and the two sides, with no tunnelling, diffusion or count of equivalent paths. Where two fragments meet, a constant is per site, and is to be multiplied by both coverages. The adsorbate's atoms vibrate harmonically on a rigid slab, with imaginary modes and those under 50 cm⁻¹ raised to that, which understates the entropy of what is loosely bound. They leave out the layer's own vibrations and the entropy of its arrangements.", "°C": [200, 300, 400], "forward": {"rev-vdW-DF2_zero_point_change_to_the_top_eV": -0.03, "rev-vdW-DF2_prefactor_over_the_top_at_300_°C_per_s": "2.6e+12", "log10_rate_constant_per_s": {"rev-vdW-DF2": [0.6, 2.7, 4.2], "r²SCAN+rVV10": [1.1, 3.1, 4.5], "optB88-vdW": [1.1, 3.1, 4.5], "RPBE": [-1.5, 1.0, 2.7], "range": [2.6, 2.1, 1.8], "range_without_RPBE": [0.5, 0.4, 0.3]}}, "backward": {"rev-vdW-DF2_zero_point_change_to_the_top_eV": -0.01, "rev-vdW-DF2_prefactor_over_the_top_at_300_°C_per_s": "2.5e+12", "log10_rate_constant_per_s": {"rev-vdW-DF2": [11.0, 11.2, 11.4], "r²SCAN+rVV10": [11.0, 11.2, 11.4], "optB88-vdW": [11.1, 11.4, 11.5], "RPBE": [10.9, 11.2, 11.4], "range": [0.2, 0.2, 0.1], "range_without_RPBE": [0.1, 0.2, 0.1]}}}, "in_rev-vdW-DF2": {"apart": {"RuF*": "Ru to 3 Ru; Ru to a spectator's C", "Ru*": "Ru to 3 Ru; Ru to a spectator's C", "F*": "F to 3 Ru"}, "along_the_path": {"before": {"eV_against_the_top_on_the_structures_mesh": -1.1, "parting_Ru1–F2_Å": 1.86, "bonded": "Ru to 3 Ru; Ru to a spectator's C"}, "top": {"eV_against_the_top_on_the_structures_mesh": 0.0, "parting_Ru1–F2_Å": 2.58, "bonded": "Ru to 4 Ru; F to 2 Ru; Ru to a spectator's C"}, "after": {"eV_against_the_top_on_the_structures_mesh": -0.06, "parting_Ru1–F2_Å": 3.43, "bonded": "Ru to 3 Ru; F to 2 Ru; Ru to a spectator's C"}}, "at_the_top": {"bonds_to_the_slab_Å": {"Ru1–Ru(s)": [2.44, 2.53, 2.96, 3.1], "F2–Ru(s)": [2.25, 2.28]}, "bader_charge_e": -0.27, "bader_charges_e": {"Ru1": 0.39, "F2": -0.66}, "work_function_eV": {"the_layer_alone": 5.69, "with_it": 5.29}, "wavenumbers_cm-1": "104i 83 124 134 244 301", "to_the_nearest_spectators_Å": ["Ru1–C(l) 1.89", "F2–C(l) 3.68", "Ru1–C(l) 3.81"], "structure_Å": "Ru1 0.00 0.00 1.94; F2 -1.21 2.27 1.85; Ru(s) -1.18 0.17 -0.18; Ru(s) 0.25 -2.21 -0.01; Ru(s) 1.62 0.08 0.00; Ru(s) 0.15 2.47 0.07; Ru(s) -2.44 2.48 -0.06; C(l) -1.07 -1.37 1.22; C(l) -2.48 5.63 1.02; C(l) 1.64 3.32 1.04"}}, "run_times": ["a search for a fragment's layers with the learned potential PET-MAD (84 atoms): 787 s on 16 vCPUs (AMD EPYC).", "anneals by molecular dynamics, and relaxations with a learned potential, and not DFT (68 atoms): 75 s on one shared H100.", "relaxations with a learned potential, and not DFT (68 atoms): 1 s on one shared H100.", "rev-vdW-DF2 relaxation of a slab in our DFT code, 5 runs (68 atoms): 25 to 106 s each on 16 vCPUs (AMD EPYC, Intel Xeon).", "rev-vdW-DF2 single point on a slab in our DFT code, with a search for lower electronic states, 3 runs (68 to 70 atoms): 25 to 327 s each on 16 vCPUs (AMD EPYC).", "a search for a fragment's poses with the learned potential PET-MAD (66 atoms): 97 s on 16 vCPUs (AMD EPYC).", "a search for a step's saddles with the learned potential PET-MAD, 2 runs (66 to 70 atoms): 668 to 1,009 s each on 16 vCPUs (AMD EPYC, Intel Xeon).", "a search for a fragment's poses among spectators with the learned potential PET-MAD (70 atoms): 200 s on 16 vCPUs (Intel Xeon).", "rev-vdW-DF2 search for a saddle and its ends in our DFT code, with the learned potential PET-MAD choosing the steps (70 atoms): 978 s on 16 vCPUs (AMD EPYC).", "r²SCAN+rVV10 single point on a slab in our DFT code, with a search for lower electronic states, 2 runs (68 to 70 atoms): 123 to 135 s each on 16 vCPUs (AMD EPYC).", "optB88-vdW single point on a slab in our DFT code, with a search for lower electronic states, 2 runs (68 to 70 atoms): 33 to 80 s each on 16 vCPUs (AMD EPYC, Intel Xeon).", "RPBE single point on a slab in our DFT code, with a search for lower electronic states, 2 runs (68 to 70 atoms): 31 to 37 s each on 16 vCPUs (AMD EPYC).", "rev-vdW-DF2 force constants of an adsorbate by finite differences in our DFT code (70 atoms): 158 s on 16 vCPUs (AMD EPYC)."]}